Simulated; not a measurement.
{"formula": "LiBeGaCl4", "space_group": "P2_1/m", "property": "refractive index and optical absorption", "method": {"name": "r²SCAN+rVV10 by independent particles, moved to HSE06's gap, without excitons, local fields, phonons or spin–orbit coupling", "program": "dft", "known_error": "In our tests on 54 crystals with direct gaps over 1.2 eV, it missed the refractive index measured below the gap by 3% on average, while Abbe numbers were about a quarter too high, and absorption near the edge was often only half the measured."}, "notes": ["Local fields would lower the index and the absorption most for light polarised perpendicular to its layers. In our tests on four layered semiconductors, that index less the one within the layers was 0.2 to 0.6 too high, so a large birefringence may be half the real one, and a small one many times too small or of the wrong sign.", "The onsets rest on HSE06's gap, which is too narrow in such halides, and leave out excitons, which lower a real edge and so take back part of that error. In our tests on five, that gap lay from 1.5 eV under the measured edge of absorption to 0.3 above it.", "Coordinates of k are in the reciprocal axes of the conventional cell.", "The remaining notes are on the crystal's structure and ground state.", "The gap of a halide in r²SCAN+rVV10 is typically 25 to 35% too narrow, by our tests."], "caution": "The crystal's structure or ground state is in some doubt; see the notes after the results.", "structure": {"cell": {"a": 5.954, "b": 6.597, "c": 8.384, "beta": 114.61}, "sites": [["Li", "2e", 0.1654, 0.25, 0.417], ["Be", "2e", 0.6037, 0.25, 0.317], ["Ga", "2e", 0.6375, 0.25, 0.9037], ["Cl", "2e", 0.248, 0.25, 0.1442], ["Cl", "2e", 0.6181, 0.25, 0.5631], ["Cl", "4f", 0.213, 0.5067, 0.7171]], "relaxed_in": "r²SCAN+rVV10", "starting_structure": "a calculated one from the Alexandria database"}, "values": {"refractive_index_at_long_wavelengths": 1.86, "electronic_permittivity": 3.48, "refractive_index_at_589_nm": 1.91, "refractive_index_at_589_nm_by_polarisation": {"at 6° from a": 1.88, "along b": 1.9, "nearly perpendicular to the ab plane": 1.94}, "birefringence_at_long_wavelengths": 0.058, "birefringence_at_589_nm": 0.064, "abbe_number": 28, "onset_of_direct_absorption_at_1_per_μm_eV": 5.25, "onset_above_band_gap_eV": 0.4, "onset_of_direct_absorption_at_10_per_μm_eV": 5.4, "direct_absorption_at_589_nm_per_μm": 0, "efficiency_of_an_ideal_solar_cell_0.5_μm_thick_by_direct_absorption_percent": 0.0}, "ground_state": {"method": "r²SCAN+rVV10", "program": "dft", "energy_above_hull_meV_per_atom": 94, "magnetic_order": "none"}, "notes_on_the_results": {"notes": ["Every transition is moved up by 0.64 eV, which makes the least direct gap 5.23 eV, as in HSE06. The band gap in HSE06 is 4.86 eV, and without phonons nothing is absorbed between the two.", "The transition across r²SCAN+rVV10's least direct gap, at a point near k = (0, 0.39, 0.5), is weak: its Kane energy 2|p|²/m is 0.55 eV, as a mean over polarisations. The first transition at that point whose mean Kane energy is 1 eV or more lies 0.20 eV higher.", "Some polarisation reaches 1 per μm at 5.23 eV, and at 5.39 eV all of them do, a spread of 0.16 eV. The first polarisation lies along c and the last nearly perpendicular to the bc plane, 80° apart.", "Up to 12 eV, the mean ε₂, smoothed by 0.1 eV, has a peak of 6.4 at 6.6 eV.", "The remaining notes are on the crystal's structure and ground state.", "The crystal's relaxation moved far from the starting structure."]}, "run_times": {"this_property": ["HSE06 single point with band energies (14 atoms, 24 k-points, bands at 8 k-points): 33 s on 16 vCPUs (Intel Xeon).", "r²SCAN+rVV10 single point with independent-particle optics (14 atoms, 60 k-points, 103 bands, k·p interpolation between the k-points): 77 s on 4 vCPUs (Intel Xeon).", "r²SCAN+rVV10 single point with independent-particle optics (14 atoms, 60 k-points, 1 k-point for the optics, 34 empty bands): 42 s on 4 vCPUs (Intel Xeon).", "Together these used 17 vCPU-minutes."]}}